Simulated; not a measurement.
{"series": "Atoms on a site of S, beside another of the same in the same plane of atoms, in monolayer SnS₂", "what_changes": "what is put in", "about": "These values are gathered from the members' own records, and the series may have further members that aren't given here. A pair of members is compared in the methods that have both. The methods disagree on it if two put it in opposite orders, each by more than any stated margin, and it's otherwise too close to tell if one is within that margin. Signs are counted likewise. A percentage is null where the mean size is within the margin. Agreement between methods doesn't show that they're right.", "quantities": [{"quantity": "the neutral defect's formation energy, with every element from its own phase, in eV", "methods_and_checks": ["Plane-wave DFT, of single defects or pairs in free-standing monolayers, in cells of 72 to 252 sites at Γ, with no spin–orbit coupling. Each charge's lowest shape and spin was searched for, and charged cells are corrected to a lone defect. HSE06, r²SCAN+rVV10 and rev-vdW-DF2 are relaxed on their own lattices. The screened hybrid, whose exact exchange follows the sheet's screening, is a single point on HSE06's structure. X_Y is X on a site of Y, v a vacancy, ad an adatom and i an interstitial. The levels missed their lab check, by about 15% of the gap against 12 that were measured on substrates, and ordered those no better than chance. HSE06's type of doping was right in 24 of 26 cases. No formation energy was checked against a measurement."], "members": [{"member": "C_S–C_S", "note": "At the charge 0 the same atoms were 2.3 eV lower as another defect, in HSE06, which isn't counted.", "HSE06": 9.35, "r²SCAN+rVV10": 9.46, "rev-vdW-DF2": 8.69}, {"member": "N_S–N_S", "HSE06": 5.77, "r²SCAN+rVV10": 5.48, "rev-vdW-DF2": 5.0}, {"member": "O_S–O_S", "HSE06": -2.45, "r²SCAN+rVV10": -2.96, "rev-vdW-DF2": -2.92}, {"member": "Cl_S–Cl_S", "HSE06": -0.46, "r²SCAN+rVV10": -0.85, "rev-vdW-DF2": -1.26}], "agreement": {"margin": 0.1, "all methods": {"on_each_member's_sign": {"agree": 4, "disagree": 0}, "on_each_pair's_order": {"agree": 6, "disagree": 0}}, "r²SCAN+rVV10 against HSE06": {"on_each_member's_sign": {"agree": 4, "disagree": 0}, "on_each_pair's_order": {"agree": 6, "disagree": 0}, "mean_difference": -0.27, "mean_absolute_difference_as_percent_of_the_mean_size": 7.2, "mean_absolute_difference_in_changes_between_members_as_percent_of_their_mean_size": 4.7}, "rev-vdW-DF2 against HSE06": {"on_each_member's_sign": {"agree": 4, "disagree": 0}, "on_each_pair's_order": {"agree": 6, "disagree": 0}, "mean_difference": -0.675, "mean_absolute_difference_as_percent_of_the_mean_size": 15.0, "mean_absolute_difference_in_changes_between_members_as_percent_of_their_mean_size": 2.6}}}, {"quantity": "the (+1/0) level, in eV above the middle of each method's own gap", "methods_and_checks": ["Plane-wave DFT, of single defects or pairs in free-standing monolayers, in cells of 72 to 252 sites at Γ, with no spin–orbit coupling. Each charge's lowest shape and spin was searched for, and charged cells are corrected to a lone defect. HSE06, r²SCAN+rVV10 and rev-vdW-DF2 are relaxed on their own lattices. The screened hybrid, whose exact exchange follows the sheet's screening, is a single point on HSE06's structure. X_Y is X on a site of Y, v a vacancy, ad an adatom and i an interstitial. The levels missed their lab check, by about 15% of the gap against 12 that were measured on substrates, and ordered those no better than chance. HSE06's type of doping was right in 24 of 26 cases. No formation energy was checked against a measurement."], "members": [{"member": "C_S–C_S", "note": "HSE06's gap is 2.52 eV. At the charge +1 the same atoms were 0.4 eV lower as another defect, in HSE06, which isn't counted. At the charge 0 the same atoms were 2.3 eV lower as another defect, in HSE06, which isn't counted.", "HSE06": 0.59, "screened hybrid": 0.56}, {"member": "N_S–N_S", "note": "HSE06's gap is 2.52 eV. In HSE06 the charge +1 is never the lowest (negative U).", "HSE06": -0.45, "screened hybrid": -0.44, "r²SCAN+rVV10": -0.52, "rev-vdW-DF2": -0.53}, {"member": "O_S–O_S", "note": "No such level was found in or near the gap."}, {"member": "Cl_S–Cl_S", "note": "HSE06's gap is 2.52 eV.", "HSE06": 0.31, "screened hybrid": 0.36, "r²SCAN+rVV10": 0.32, "rev-vdW-DF2": 0.13}], "agreement": {"margin": 0.1, "all methods": {"on_each_member's_sign": {"agree": 3, "disagree": 0}, "on_each_pair's_order": {"agree": 3, "disagree": 0}}, "screened hybrid against HSE06": {"on_each_member's_sign": {"agree": 3, "disagree": 0}, "on_each_pair's_order": {"agree": 3, "disagree": 0}, "mean_difference": 0.01, "mean_absolute_difference_as_percent_of_the_mean_size": 6.7, "mean_absolute_difference_in_changes_between_members_as_percent_of_their_mean_size": 7.7}, "r²SCAN+rVV10 against HSE06": {"on_each_member's_sign": {"agree": 2, "disagree": 0}, "on_each_pair's_order": {"agree": 1, "disagree": 0}, "mean_difference": -0.03, "mean_absolute_difference_as_percent_of_the_mean_size": 10.5, "mean_absolute_difference_in_changes_between_members_as_percent_of_their_mean_size": 10.5}, "rev-vdW-DF2 against HSE06": {"on_each_member's_sign": {"agree": 2, "disagree": 0}, "on_each_pair's_order": {"agree": 1, "disagree": 0}, "mean_difference": -0.13, "mean_absolute_difference_as_percent_of_the_mean_size": 34.2, "mean_absolute_difference_in_changes_between_members_as_percent_of_their_mean_size": 13.2}}}, {"quantity": "the (0/-1) level, in eV above the middle of each method's own gap", "methods_and_checks": ["Plane-wave DFT, of single defects or pairs in free-standing monolayers, in cells of 72 to 252 sites at Γ, with no spin–orbit coupling. Each charge's lowest shape and spin was searched for, and charged cells are corrected to a lone defect. HSE06, r²SCAN+rVV10 and rev-vdW-DF2 are relaxed on their own lattices. The screened hybrid, whose exact exchange follows the sheet's screening, is a single point on HSE06's structure. X_Y is X on a site of Y, v a vacancy, ad an adatom and i an interstitial. The levels missed their lab check, by about 15% of the gap against 12 that were measured on substrates, and ordered those no better than chance. HSE06's type of doping was right in 24 of 26 cases. No formation energy was checked against a measurement."], "members": [{"member": "C_S–C_S", "note": "HSE06's gap is 2.52 eV. At the charge 0 the same atoms were 2.3 eV lower as another defect, in HSE06, which isn't counted. At the charge -1 the same atoms were 0.2 eV lower as another defect, in HSE06, which isn't counted.", "HSE06": 1.15, "screened hybrid": 1.04, "r²SCAN+rVV10": 0.95, "rev-vdW-DF2": 1.22}, {"member": "N_S–N_S", "note": "HSE06's gap is 2.52 eV.", "HSE06": 0.58, "screened hybrid": 0.36, "r²SCAN+rVV10": 0.26, "rev-vdW-DF2": 0.75}, {"member": "O_S–O_S", "note": "No such level was found in or near the gap."}, {"member": "Cl_S–Cl_S", "note": "No such level was found in or near the gap."}], "agreement": {"margin": 0.1, "all methods": {"on_each_member's_sign": {"agree": 2, "disagree": 0}, "on_each_pair's_order": {"agree": 1, "disagree": 0}}, "screened hybrid against HSE06": {"on_each_member's_sign": {"agree": 2, "disagree": 0}, "on_each_pair's_order": {"agree": 1, "disagree": 0}, "mean_difference": -0.165, "mean_absolute_difference_as_percent_of_the_mean_size": 19.1, "mean_absolute_difference_in_changes_between_members_as_percent_of_their_mean_size": 19.3}, "r²SCAN+rVV10 against HSE06": {"on_each_member's_sign": {"agree": 2, "disagree": 0}, "on_each_pair's_order": {"agree": 1, "disagree": 0}, "mean_difference": -0.26, "mean_absolute_difference_as_percent_of_the_mean_size": 30.1, "mean_absolute_difference_in_changes_between_members_as_percent_of_their_mean_size": 21.1}, "rev-vdW-DF2 against HSE06": {"on_each_member's_sign": {"agree": 2, "disagree": 0}, "on_each_pair's_order": {"agree": 1, "disagree": 0}, "mean_difference": 0.12, "mean_absolute_difference_as_percent_of_the_mean_size": 13.9, "mean_absolute_difference_in_changes_between_members_as_percent_of_their_mean_size": 17.5}}}]}